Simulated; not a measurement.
{"formula": "ZrPtSn", "space_group": "P6_3mc", "property": "orbital make-up of the electronic states", "method": {"name": "r²SCAN, with Löwdin's projections of the states", "program": "our DFT code", "known_error": "In our tests on 61 crystals, our DFT code and VASP agreed within 0.05 eV on a centre and 1 point on a share nine times in ten, but another choice of orbitals often changes a share by 10 to 60% of itself, and typically moves a centre by 0.1 eV, or by 0.3 for an early metal's d and 0.7 for a metal's p."}, "notes": ["Our DFT code projects the states on free atoms' orbitals, made orthogonal by Löwdin's method, and our own script averages over energy, so counts and shares are approximate.", "A shell's centre is the mean energy of the middle 80% of its filled states, over all its element's atoms, and its marks are the means around their 10% and 90% points. Its count includes its share of the bonds, so a formally empty shell has one too.", "Energies are from the Fermi level, and states are counted down to −12 eV, or −17 for Zr 4d, Sn 5s and Sn 5p. A shell may have gaps between its marks, so its centre is a mean and needn't be a level. Weight in a distant band can pull a mark far out, and the centre too.", "Densities of states are of both spins, and are converged to about 5%, except beside narrow peaks and in dips. Those at the Fermi level are averaged over about 0.1 eV, so beside a steep edge they take in its tail.", "The rest of the states lies in shells that aren't named, such as most elements' outer s, or in no orbital, as between the atoms. Most metals' empty p shells aren't projected on, so their neighbours' counts and shares take in part of that weight.", "These states are calculated without spin–orbit coupling, which would split Pt 5d and Sn 5p."], "values": {"filled_shells": {"Zr 4d": {"electrons_per_atom": 3.0, "centre_eV": -2.93, "lower_mark_eV": -6.5, "upper_mark_eV": -1.0}, "Pt 5d": {"electrons_per_atom": 8.9, "centre_eV": -4.43, "lower_mark_eV": -5.6, "upper_mark_eV": -2.7}, "Sn 5s": {"electrons_per_atom": 1.4, "centre_eV": -8.72, "lower_mark_eV": -10.0, "upper_mark_eV": -3.7}, "Sn 5p": {"electrons_per_atom": 3.0, "centre_eV": -3.77, "lower_mark_eV": -6.2, "upper_mark_eV": -1.3}}, "states_at_the_fermi_level_per_eV_per_atom": 0.14, "mean_states_per_eV_per_atom_in_ranges_from_the_fermi_level": {"−1.5 to 0 eV": 0.37, "−0.3 to 0 eV": 0.045, "0 to 0.3 eV": 0.42, "0 to 1.5 eV": 0.79}, "shares_at_the_fermi_level_percent": {"Zr 4d": 63, "Pt 5d": 21, "Sn 5p": 13, "the rest": 3}, "states_at_the_fermi_level_per_eV_per_atom_of_its_element": {"Zr 4d": 0.27, "Pt 5d": 0.088, "Sn 5s": 0.002, "Sn 5p": 0.056}}, "structure": {"cell": {"a": 4.492, "c": 7.064}, "sites": [["Zr", "2a", 0, 0, 0], ["Pt", "2b", "1/3", "2/3", 0.1416], ["Sn", "2b", "1/3", "2/3", 0.756]], "relaxed_in": "r²SCAN", "starting_structure": "a calculated one from the Open Quantum Materials Database"}, "ground_state": {"method": "r²SCAN", "program": "our DFT code", "energy_above_hull_meV_per_atom": 186, "magnetic_order": "none"}, "notes_on_the_results": {"notes": ["Within 1.5 eV of the Fermi level the density of states, per eV and atom and averaged over about 0.1 eV, is highest (1.67) at +1.15 eV. Within 1.5 eV of the Fermi level it is lowest (0.035) at −0.20 eV.", "The remaining notes are on the crystal's structure and ground state.", "The crystal lies 186 meV per atom above another structure of this formula, one from the Materials Project in space group F-43m."]}, "run_times": {"this_property": ["Our DFT code, r²SCAN single point with density of states (6 atoms, 405 k-points, 2,890-point k-mesh for the density of states): 89 s on 4 vCPUs (Intel Xeon)."]}}